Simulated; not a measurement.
{"formula": "Ti3SBr4Cl3", "space_group": "P3", "property": "refractive index and optical absorption", "method": {"name": "r²SCAN+U+rVV10 by independent particles, moved to HSE06's gap, without excitons, local fields, phonons or spin–orbit coupling", "program": "dft", "known_error": "We have no test on magnets, and in our tests on 54 other crystals with direct gaps over 1.2 eV, it missed the refractive index measured below the gap by 3% on average."}, "notes": ["In a magnet one shift for all transitions is crude, and those within an ion's own shell, which colour many such crystals, are missing. Local fields would lower the index and the absorption most for light polarised perpendicular to its layers. In our tests on four layered semiconductors, that index less the one within the layers was 0.2 to 0.6 too high, so a large birefringence may be half the real one, and a small one many times too small or of the wrong sign.", "HSE06 can hold up moments and open a false gap in a compound that is really a metal, as many with one d electron or a mixed valence are.", "The onsets share the error of HSE06's gap. In our tests on 44 magnetic insulators of 3d metals, HSE06 missed the measured gap, mostly an edge of absorption, by 0.7 eV on average, and was usually too wide.", "The remaining notes are on the crystal's structure and ground state.", "In our tests on five chlorides and bromides, the gap in r²SCAN with a U was up to 1.5 eV too narrow.", "r²SCAN+U+rVV10 can choose the wrong magnetic order, or give one to a crystal that really has none.", "A U can give moments to a compound with one d electron that really has none, as it does the metal SrVO₃, and VO₂, whose ions really pair.", "With a U, an order of the d orbitals can distort a crystal far more than it really does."], "structure": {"cell": {"a": 7.266, "c": 6.036}, "sites": [["Ti", "3d", 0.1543, 0.3087, 0], ["S", "1a", 0, 0, 0.2374], ["Br", "1b", "1/3", "2/3", 0.7466], ["Br", "3d", 0.0005, 0.4968, 0.2341], ["Cl", "3d", 0.3171, 0.1662, 0.7631]], "relaxed_in": "r²SCAN+U+rVV10 (U = 1.4 eV on Ti)", "starting_structure": "a calculated one, made by putting other elements into a structure from the Materials Project or the Crystallography Open Database and relaxing it with the learned potential PET-OMat"}, "values": {"refractive_index_at_long_wavelengths": 2.17, "electronic_permittivity": 4.7, "refractive_index_at_589_nm": 2.37, "refractive_index_at_589_nm_by_polarisation": {"across c": 2.48, "along c": 2.14}, "birefringence_at_long_wavelengths": 0.176, "birefringence_at_589_nm": 0.336, "abbe_number": null, "onset_of_direct_absorption_at_1_per_μm_eV": 2.42, "onset_above_band_gap_eV": 0.04, "onset_of_direct_absorption_at_10_per_μm_eV": 2.54, "direct_absorption_at_589_nm_per_μm": 0, "efficiency_of_an_ideal_solar_cell_0.5_μm_thick_by_direct_absorption_percent": 12.8}, "ground_state": {"method": "r²SCAN+U+rVV10", "program": "dft", "energy_above_hull_meV_per_atom": 16, "magnetic_order": "ferromagnetic", "kind_of_order_is_decided_in_this_method": false}, "notes_on_the_results": {"notes": ["Every transition is moved up by 0.86 eV, which makes the least direct gap 2.42 eV, as in HSE06. The band gap in HSE06 is 2.38 eV, and without phonons nothing is absorbed between the two.", "The transition across r²SCAN+U+rVV10's least direct gap, at M, is weak: its Kane energy 2|p|²/m is 0.02 eV, as a mean over polarisations (0.04 across c and 0.00 along c). No transition at that point up to 3.0 eV higher has a mean Kane energy of 1 eV.", "Some polarisation reaches 1 per μm at 2.42 eV, and at 2.55 eV all of them do, a spread of 0.12 eV. By axis, it is first reached at 2.42 eV across c and 2.55 eV along c.", "Up to 9 eV, the mean ε₂, smoothed by 0.1 eV, has peaks of 3.1 at 2.7 eV, 4.7 at 4.6 eV, 5.2 at 5.7 eV and 5.0 at 6.3 eV.", "The mean index rises by 0.4460 from 656 to 486 nm, for an Abbe number of 3.1, which doesn't count, since the crystal absorbs at or near those wavelengths.", "Sunlight (AM1.5G) offers 7.8 mA/cm² above the band gap of 2.38 eV, of which a film 500 nm thick on a mirror, with no reflection at its front, absorbs 6.7. With only the radiative loss of a perfect absorber with that gap, a film's efficiency would be 12.8%.", "The remaining notes are on the crystal's structure and ground state.", "The crystal's relaxation began in space group P3m1 with 11 atoms in the primitive cell, and didn't keep that symmetry."]}, "run_times": {"this_property": ["HSE06 single point with band energies (11 atoms, 36 k-points, bands at 7 k-points, spin-polarised): 71 s on 16 vCPUs (AMD EPYC).", "r²SCAN+U+rVV10 single point with independent-particle optics, 2 runs (11 atoms, 150 k-points, spin-polarised): 93 s (1 k-point for the optics, 35 empty bands) and 11 min (66 empty bands, k·p interpolation between the k-points) on 16 vCPUs (AMD EPYC).", "Together these used 3.6 vCPU-hours."]}}